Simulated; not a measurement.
{"formula": "Fe2Si3", "space_group": "P-3m1", "property": "magnetic ground state among collinear orders", "method": {"name": "r²SCAN", "program": "dft", "known_error": "On metals of V to Ni other than oxides and halides in our tests, it told rightly whether a magnet has a net moment or is an antiferromagnet in 82 of 96, made strong magnets' net moments 14% too large on average, and gave moments to 13 of 22 that have no magnetic order. Its competing phases and elements may have used any of our builds. Put on one zero, their energies agreed within 0.13 meV per atom in nine of ten, but about one magnetic run in fifty ended in another state."}, "notes": ["r²SCAN puts the magnetic metals Cr, Fe and Co too low in energy beside many of their compounds, so one that has been made can seem unstable, most of all where that element is among its competing phases."], "values": {"magnetic_order": "none", "kind_of_order_is_decided_in_this_method": true, "net_moment_μB_per_formula_unit": 0.0}, "structure": {"cell": {"a": 3.807, "c": 4.634}, "sites": [["Fe", "2d", "1/3", "2/3", 0.1513], ["Si", "1a", 0, 0, 0], ["Si", "2d", "1/3", "2/3", 0.6417]], "relaxed_in": "r²SCAN", "starting_structure": "a calculated one from the Alexandria database"}, "ground_state": {"method": "r²SCAN", "program": "dft", "energy_above_hull_meV_per_atom": 107}, "notes_on_the_results": {"notes": ["Another structure of this formula, one built by analogy with a form of Ru₂Si₃, in space group Pbcn, lies 27 meV per atom below the crystal.", "No lower state came from starting with parallel or opposed spins. The first, coarse run had moments, which died in the relaxation."]}}